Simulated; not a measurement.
{"formula": "SrWO4", "space_group": "P2_1/c", "property": "refractive index and optical absorption", "method": {"name": "r²SCAN by independent particles, moved to HSE06's gap, without excitons, local fields, phonons or spin–orbit coupling", "program": "dft", "known_error": "In our tests on 54 crystals with direct gaps over 1.2 eV, it missed the refractive index measured below the gap by 3% on average, while Abbe numbers were about a quarter too high, and absorption near the edge was often only half the measured."}, "notes": ["If p, d or f levels of W form a band edge, spin–orbit coupling mixes them, which can brighten a weak or forbidden transition, though not one that parity forbids.", "The onsets share the error of HSE06's gap. In our tests on 35 oxides of early transition metals to which it gave over 4 eV, HSE06's gap was always wider than the measured one, mostly an edge of absorption, by 1.0 eV on average.", "The remaining notes are on the crystal's structure and ground state.", "In a wide-gap oxide of Ti, V, Nb, Ta, Mo or W, the gap in r²SCAN is typically 0 to 15% below the measured edge of absorption, by our tests."], "structure": {"cell": {"a": 7.137, "b": 7.536, "c": 8.735, "beta": 126.71}, "sites": [["Sr", "4e", 0.1723, 0.1514, 0.2725], ["W", "4e", 0.3159, 0.6653, 0.1966], ["O", "4e", 0.1262, 0.6482, 0.6107], ["O", "4e", 0.1839, 0.0032, 0.7477], ["O", "4e", 0.3368, 0.6044, 0.0112], ["O", "4e", 0.3909, 0.2189, 0.1117]], "relaxed_in": "r²SCAN", "starting_structure": "a guess, made by putting other elements into another crystal's structure, and relaxing or resizing it with learned potentials"}, "values": {"refractive_index_at_long_wavelengths": 1.86, "electronic_permittivity": 3.46, "refractive_index_at_589_nm": 1.89, "refractive_index_at_589_nm_by_polarisation": {"along b": 1.87, "nearly perpendicular to the ab plane": 1.88, "at 7° from a": 1.93}, "birefringence_at_long_wavelengths": 0.061, "birefringence_at_589_nm": 0.065, "abbe_number": 42, "onset_of_direct_absorption_at_1_per_μm_eV": 6.46, "onset_above_band_gap_eV": 0.14, "onset_of_direct_absorption_at_10_per_μm_eV": 6.61, "direct_absorption_at_589_nm_per_μm": 0, "efficiency_of_an_ideal_solar_cell_0.5_μm_thick_by_direct_absorption_percent": 0.0}, "measured": ["Measured on SrWO4 (scheelite, I41/a): refractive index 1.8807 (single crystal, at 632.8 nm, along c, minimum deviation prism).", "Measured on SrWO4 (scheelite, I41/a): refractive index 1.8696 (at 546.1 nm, in the basal plane).", "Measured on SrWO4 (scheelite, I41/a): refractive index 1.8678 (single crystal, at 808 nm, along c, minimum deviation prism).", "Measured on SrWO4 (I41/a): refractive index 1.8618 (at 589 nm, in the basal plane)."], "ground_state": {"method": "r²SCAN", "program": "dft", "energy_above_hull_meV_per_atom": 65, "magnetic_order": "none"}, "notes_on_the_results": {"notes": ["Every transition is moved up by 1.04 eV, which makes the least direct gap 6.39 eV, as in HSE06. The band gap in HSE06 is 6.33 eV, and without phonons nothing is absorbed between the two.", "The transition across r²SCAN's least direct gap, at Γ, is forbidden or nearly so: its Kane energy 2|p|²/m is under 0.01 eV. The first transition at that point whose mean Kane energy is 1 eV or more lies 0.43 eV higher.", "The polarisations' onsets lie close together: their spread, from where one reaches 1 per μm to where all do, is 0.06 eV.", "Up to 13 eV, the mean ε₂, smoothed by 0.1 eV, has peaks of 6.6 at 7.1 eV and 5.1 at 10.5 eV.", "The remaining notes are on the crystal's structure and ground state.", "The crystal lies 65 meV per atom above another structure of this formula, one from the Materials Project in space group I4_1/a."]}, "run_times": {"this_property": ["HSE06 single point with band energies (24 atoms, 20 k-points, bands at 6 k-points): 24 s on 16 vCPUs (AMD EPYC).", "r²SCAN single point with independent-particle optics (24 atoms, 40 k-points, 214 bands, k·p interpolation between the k-points): 2.2 min on 4 vCPUs (AMD EPYC).", "r²SCAN single point with independent-particle optics (24 atoms, 40 k-points, 1 k-point for the optics, 88 empty bands): 37 s on 4 vCPUs (AMD EPYC).", "Together these used 18 vCPU-minutes."]}}